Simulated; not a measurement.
{"formula": "Cr2GaC", "space_group": "P6_3/mmc", "property": "phonon spectrum", "method": {"name": "harmonic phonons by finite displacements in r²SCAN", "program": "The DFT code for the forces and phonopy 4.13 for the interpolation, with our own scripts for the force constants and sums", "known_error": "In our tests on crystals that r²SCAN makes magnetic metals, the highest optical frequency at Γ, without any longitudinal shift, was typically 4% from the measured one and at worst 19% (12 crystals), but it gave a stable ferromagnet (hcp Co) a large imaginary mode in two programs."}, "notes": ["Those differ slightly, which adds to the error of any difference between the runs, and can by itself fail a check.", "The force constants are from frozen waves at 8 distinct wavevectors, on a superlattice that is at least 10 Å across.", "The electrons are smeared by 0.15 eV, which weakens any anomaly that comes from the Fermi surface.", "The sums over the modes are given whether or not the crystal survives to each temperature, and leave out anharmonicity, thermal expansion, the electrons' part and the spins' part.", "The k-points can move a metal's low modes far: in our tests a denser mesh raised one by half in one metal, and made a large imaginary one real in another.", "An instability that the Fermi surface causes between the calculated wavevectors could be missed, as could a weak one to a uniform strain.", "The Debye temperature is that of a Debye spectrum with the same mean frequency, and can lie far from the usual one, which rests on the sound waves.", "The dispersion's lines are in the reciprocal axes of the conventional cell, and run from Γ up to the wave that doubles the primitive cell. A point with * is interpolated, which is least sure for the lowest branches, and can make a real mode imaginary.", "The remaining notes are on the crystal's structure and ground state.", "r²SCAN can give a metal moments that are too large, or that the real one lacks, and can choose the wrong order."], "structure": {"cell": {"a": 2.963, "c": 12.474}, "sites": [["Cr", "4f", "1/3", "2/3", 0.5834], ["Ga", "2c", "1/3", "2/3", 0.25], ["C", "2a", 0, 0, 0]], "relaxed_in": "r²SCAN", "starting_structure": "a calculated one from the Materials Project"}, "values": {"has_imaginary_modes": false, "highest_frequency_cm-1": 714, "optical_frequencies_at_gamma_cm-1": [88, 88, 93, 93, 121, 121, 158, 161, 238, 248, 248, 250, 250, 325, 332, 604, 617, 713, 713, 714, 714], "frequencies_at_zone_boundary_cm-1": {"A": [51, 51, 51, 51, 85, 85, 114, 114, 114, 114, 217, 217, 249, 249, 249, 249, 327, 327, 610, 610, 713, 713, 713, 713], "M": [91, 93, 140, 143, 178, 180, 220, 223, 226, 231, 238, 241, 243, 243, 272, 290, 352, 355, 564, 567, 691, 692, 703, 706], "L": [92, 92, 141, 141, 180, 180, 222, 222, 230, 230, 236, 236, 242, 242, 283, 283, 353, 353, 565, 565, 691, 691, 704, 704]}, "dispersion_cm-1": {"(ζ, 0, 0)": {"ζ = 0": [0, 0, 0, 88, 88, 93, 93, 121, 121, 158, 161, 238, 248, 248, 250, 250, 325, 332, 604, 617, 713, 713, 714, 714], "ζ = 1/8*": [57, 61, 87, 94, 96, 105, 121, 128, 154, 166, 181, 219, 247, 248, 259, 268, 320, 326, 593, 601, 708, 708, 710, 712], "ζ = 1/4*": [90, 99, 105, 120, 127, 147, 157, 157, 191, 210, 226, 232, 244, 247, 276, 279, 314, 316, 572, 575, 696, 698, 706, 707], "ζ = 3/8*": [94, 95, 128, 143, 163, 174, 192, 200, 217, 223, 241, 245, 248, 249, 275, 287, 335, 337, 564, 566, 692, 692, 704, 705], "ζ = 1/2": [91, 93, 140, 143, 178, 180, 220, 223, 226, 231, 238, 241, 243, 243, 272, 290, 352, 355, 564, 567, 691, 692, 703, 706]}, "(ζ, ζ, 0)": {"ζ = 0": [0, 0, 0, 88, 88, 93, 93, 121, 121, 158, 161, 238, 248, 248, 250, 250, 325, 332, 604, 617, 713, 713, 714, 714], "ζ = 1/6": [97, 103, 113, 132, 135, 164, 166, 171, 202, 207, 239, 239, 252, 255, 277, 278, 311, 313, 564, 565, 692, 695, 703, 704], "ζ = 1/4*": [112, 114, 134, 139, 179, 181, 206, 211, 217, 230, 250, 253, 266, 269, 278, 282, 323, 327, 540, 543, 682, 687, 691, 694], "ζ = 1/3": [127, 127, 134, 136, 187, 187, 218, 221, 234, 234, 243, 243, 280, 280, 284, 284, 324, 325, 526, 530, 680, 680, 686, 686], "ζ = 1/2": [91, 93, 140, 143, 178, 180, 220, 223, 226, 231, 238, 241, 243, 243, 272, 290, 352, 355, 564, 567, 691, 692, 703, 706]}, "(0, 0, ζ)": {"ζ = 0": [0, 0, 0, 88, 88, 93, 93, 121, 121, 158, 161, 238, 248, 248, 250, 250, 325, 332, 604, 617, 713, 713, 714, 714], "ζ = 1/8*": [13, 13, 22, 82, 82, 99, 99, 121, 121, 142, 176, 237, 248, 248, 250, 250, 325, 332, 604, 616, 713, 713, 714, 714], "ζ = 1/4*": [26, 26, 44, 73, 73, 105, 105, 120, 120, 124, 191, 233, 248, 248, 249, 249, 326, 330, 606, 614, 713, 713, 714, 714], "ζ = 3/8*": [39, 39, 62, 62, 65, 105, 110, 110, 117, 117, 205, 226, 248, 248, 249, 249, 326, 329, 607, 612, 713, 713, 714, 714], "ζ = 1/2": [51, 51, 51, 51, 85, 85, 114, 114, 114, 114, 217, 217, 249, 249, 249, 249, 327, 327, 610, 610, 713, 713, 713, 713]}}, "density_of_states": {"bin_width_cm-1": 40, "percent_of_modes": [0, 1, 11, 11, 9, 13, 19, 6, 6, 0, 0, 0, 0, 4, 4, 0, 0, 17]}, "mean_frequency_cm-1": 319, "mean_frequency_by_element_cm-1": {"Cr": 257, "Ga": 143, "C": 618}, "debye_temperature_of_the_mean_frequency_K": 612, "widest_gap_cm-1": 171, "branch_groups": [{"branches": 16, "range_cm-1": [0, 290], "kinetic_energy_percent": {"Cr": 60, "Ga": 37}}, {"branches": 2, "range_cm-1": [311, 355], "kinetic_energy_percent": {"Cr": 98}}, {"branches": 2, "range_cm-1": [526, 617], "kinetic_energy_percent": {"C": 90, "Cr": 10}}, {"branches": 4, "range_cm-1": [679, 714], "kinetic_energy_percent": {"C": 94}}], "zero_point_energy_meV_per_atom": 59.3, "vibrational_free_energy_meV_per_atom": {"50 K": 59, "100 K": 57, "200 K": 47, "298 K": 28, "600 K": -67, "1000 K": -250}, "vibrational_entropy_J_per_K_mol_atoms": {"50 K": 1.2, "100 K": 5.5, "200 K": 14.7, "298 K": 22.1, "600 K": 37.4, "1000 K": 49.6}, "isochoric_heat_capacity_J_per_K_mol_atoms": {"50 K": 3.2, "100 K": 9.7, "200 K": 16.7, "298 K": 20.0, "600 K": 23.4, "1000 K": 24.3}, "isochoric_specific_heat_at_298_K_J_per_g_K": 0.43, "mean_on_site_force_constant_N_per_m": {"Cr": 232, "Ga": 93, "C": 284}, "rms_displacement_along_one_axis_at_298_K_Å": {"Cr": 0.061, "Ga": 0.084, "C": 0.066}, "rms_displacement_along_one_axis_at_0_K_Å": {"Cr": 0.038, "Ga": 0.043, "C": 0.051}, "rms_displacement_by_axis_at_298_K_Å": {"Cr": {"c": 0.061, "perpendicular to c": 0.06}, "Ga": {"c": 0.063, "perpendicular to c": 0.093}, "C": {"c": 0.072, "perpendicular to c": 0.062}}}, "ground_state": {"method": "r²SCAN", "program": "dft", "energy_above_hull_meV_per_atom": 0, "magnetic_order": "antiferromagnetic"}, "notes_on_the_results": {"notes": ["The zone's boundary is listed only where a wave doubles the cell. The softest mode there has 55% of its kinetic energy on Cr and 39% on Ga, and moves the atoms mostly perpendicular to c.", "The forces are those of its calculated antiferromagnetic order at 0 K."]}, "run_times": {"this_property": ["r²SCAN single point (8 atoms, 1,200 k-points, spin-polarised): 35 s on 4 vCPUs (AMD EPYC).", "r²SCAN single point, 21 runs (spin-polarised): from 39 s (8 atoms, 1,200 k-points) to 3.6 min (16 atoms, 600 k-points) on 16 vCPUs, summing to 36 min.", "r²SCAN single point, 9 runs (48 atoms, 200 k-points, spin-polarised): 58 to 74 min each on 16 vCPUs, summing to 10 h.", "phonopy, phonon spectrum and thermal properties from given force constants (8 atoms): 2 s on 4 vCPUs (AMD EPYC).", "phonopy, phonon density of states from given force constants (8 atoms): 2 s on 4 vCPUs (AMD EPYC).", "phonopy, phonon dispersion from given force constants (8 atoms): 2 s on 4 vCPUs (AMD EPYC).", "Together these used 175 vCPU-hours."]}}